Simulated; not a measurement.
{"property": "binding energies and charge levels of a defect pair", "host": "crystalline InGaZnO₄, with Ga and Zn ordered in rows", "formula": "InGaZnO4", "space_group": "P2/m", "defect": "Sn on a site of Ga next to W on a site of In", "symbol": "Sn_Ga–W_In", "method": "The defects' values and the gaps are calculated by DFT, and not measured. The main ones are the hybrid HSE06's, with PBE0's and r²SCAN's beside them where those were obtained. The program is the DFT code, a plane-wave PAW code, at 420 eV, with one mean-value k-point in each supercell. In every functional the cell is held at r²SCAN's lattice, and the host's sites and the distances between them are r²SCAN's. At each charge r²SCAN relaxed many starts in the small cell (sites, bonds made or broken, spins and random moves), and the best of those in the main cell. HSE06 then relaxed the best few at the charges that might be stable, with further starts where a carrier might settle on one atom. PBE0, whose gap is wider, relaxed HSE06's lowest states again. Charged cells have Kumagai and Oba's correction (Phys. Rev. B 89, 195205), by our own code, with the static permittivity. Band edges are the perfect crystal's in the same functional, a hybrid's from a coarse mesh plus r²SCAN's change to a fine one, and they aren't shifted to the measured gap. As a check of the size, r²SCAN's lowest structures were relaxed again in the large cell. There is no spin–orbit coupling, dispersion term or vibrational energy. Each run's spin is collinear and fixed. Open shells with no net spin were tried only on dangling bonds in a covalent crystal, or where some moments had turned over by themselves. Holes on separate anions were mostly tried only with parallel spins, so their net spin is undecided.", "known_error": "Against 60 measured levels of pairs, most of them in Si and none a deep one in an oxide, this method's HSE06 missed by 0.09 eV on average and by at most 0.42, so close levels or spins may be in the wrong order, and 14 of the 60 came out metastable or at or beyond a band's edge. Against 18 measured binding energies HSE06 missed by 0.21 eV on average and by at most 0.74, nearly always binding too strongly. Other functionals' values weren't checked against measurements. Levels in wide-gap oxides and nitrides are probably less sure, since they move with the share of exact exchange. The large cell moved about 95% of r²SCAN's levels and bindings by 0.09 eV or less, though it tends to move a layered host's further. Searching 61 defects again, with three times the random moves, found a lower state in HSE06 for 5 of them, by 0.2 to 0.5 eV, and at 7 of 183 stable charges.", "definitions": "The two parts are nearest neighbours of their kinds of site, and an interstitial lies beside its partner or on an atom beside it. A binding energy is the separate parts' energy less the pair's, so it's positive where they attract. At a fixed charge the parts share it in the cheapest way that their counted states allow, which may leave a hole (h⁺) or an electron (e⁻) to the crystal. At a given Fermi level each has its own stable charge, and electrons come and go at that level. A neutral defect is the lowest of its neutral state and its charged ones with their carriers given to the crystal, at the band's edge or self-trapped. Each charge has the lowest sites, shape and spin that were found for it, so a level may join states on unlike sites. Levels are thermodynamic. Stable charges, structures and unlabelled values are HSE06's. A level at or just beyond an edge is of a localised state, and may lie inside the real gap, above all where HSE06's is too narrow. Another functional's values are for the same charges, from its own valence band, and may lie outside its own gap. They're left out where no such state was obtained in it, or its lowest isn't counted. A state isn't counted if a carrier has over 30% of its weight spread on the far half of the atoms, so shallow, hydrogen-like levels are missing, and such a donor or acceptor shows as charged across the gap. Nor is one in which the host breaks down at an extreme charge, by joining its anions with more holes than the parts bring or by further atoms leaving their sites, though most that have a milder charge's shape do count, as do most pairs with v_O at +2. Such states weren't searched in full. A state's energy is its cell's less the perfect cell's, with its electrons exchanged at the valence band's top and no reservoir for its atoms. Its nearest atoms are in Å from its middle. An atom's moment is the spin in its share of the cell, which can be a neighbour's dangling bond's. A small v is a vacancy.", "notes_with_values_in_HSE06_unless_they_name_another_method": ["Some of these results are doubtful; see the notes after them."], "band_gap_eV": {"HSE06": 2.98, "PBE0": 3.68, "r2SCAN": 1.78}, "binding_energies": {"at_fixed_charge": [{"reaction": "Sn_Ga(+1) + W_In(+3) → Sn_Ga–W_In(+4)", "binding_eV": {"HSE06": -0.76, "PBE0": -0.75, "r2SCAN": -0.76, "r2SCAN_in_the_large_cell": -0.76}}, {"reaction": "Sn_Ga(+1) + W_In(+2) → Sn_Ga–W_In(+3)", "binding_eV": {"HSE06": -0.55, "PBE0": -0.55, "r2SCAN": -0.55, "r2SCAN_in_the_large_cell": -0.63}}, {"reaction": "Sn_Ga(+1) + W_In(+1) → Sn_Ga–W_In(+2)", "binding_eV": {"HSE06": -0.28, "PBE0": -0.28, "r2SCAN": -0.23, "r2SCAN_in_the_large_cell": -0.3}}], "by_fermi_level_in_HSE06": [{"fermi_level": "the valence band's top", "reaction": "Sn_Ga(+1) + W_In(+3) → Sn_Ga–W_In(+4)", "binding_eV": {"HSE06": -0.76}}, {"fermi_level": "mid-gap", "reaction": "Sn_Ga(+1) + W_In(+3) → Sn_Ga–W_In(+4)", "binding_eV": {"HSE06": -0.76}}, {"fermi_level": "the conduction band's bottom", "reaction": "Sn_Ga(+1) + W_In(+1) → Sn_Ga–W_In(+2)", "binding_eV": {"HSE06": -0.28}}], "between_neutral_defects_in_HSE06": {"binding_eV": {"HSE06": -0.28}, "with_their_carriers_in_the_crystal": ["Sn_Ga–W_In(+2)", "Sn_Ga(+1)", "W_In(+1)"]}}, "stable_charges_in_HSE06": [4, 3, 2], "charge_transition_levels": [{"transition": "(+4/+3)", "above_valence_band_eV": {"HSE06": 1.83, "PBE0": 2.2, "r2SCAN": 1.01, "r2SCAN_in_the_large_cell": 1.01}, "below_conduction_band_in_HSE06_eV": 1.15}, {"transition": "(+3/+2)", "above_valence_band_eV": {"HSE06": 2.32, "PBE0": 2.7, "r2SCAN": 1.47, "r2SCAN_in_the_large_cell": 1.46}, "below_conduction_band_in_HSE06_eV": 0.66}], "parts_alone": {"Sn_Ga": {"stable_charges_in_HSE06": [1], "charge_transition_levels": []}, "W_In": {"stable_charges_in_HSE06": [3, 2, 1], "charge_transition_levels": [{"transition": "(+3/+2)", "above_valence_band_eV": {"HSE06": 2.03, "PBE0": 2.41, "r2SCAN": 1.22, "r2SCAN_in_the_large_cell": 1.14}, "below_conduction_band_in_HSE06_eV": 0.95}, {"transition": "(+2/+1)", "above_valence_band_eV": {"HSE06": 2.59, "PBE0": 2.97, "r2SCAN": 1.79, "r2SCAN_in_the_large_cell": 1.79}, "below_conduction_band_in_HSE06_eV": 0.39}]}}, "states": [{"method": "HSE06", "charge": 4, "stable_for_fermi_levels_eV": [0.0, 1.83], "net_spin_μB": 0, "structure": "One W lies on a 6-fold site of In, with 6 O at 1.81 to 2.17 Å. One Sn lies on a 5-fold site of Ga, with 5 O at 1.95 to 2.11 Å. Those two atoms are 3.74 Å apart. Of the host's other atoms, these have drawn together: In–O from 3.38 to 2.36 Å.", "energy_eV": {"HSE06": -7035.826}, "of_which_Kumagai_Oba_correction_eV": 2.368, "nearest_atoms": ["W -0.86 0.50 1.58", "Sn 0.86 -0.50 -1.58", "O -2.08 1.31 2.64", "O -2.11 -0.34 0.51", "O -0.63 -1.11 2.55", "O 2.55 0.46 -1.78", "O -0.74 2.07 0.41", "O 0.72 1.30 2.46", "O 0.87 -2.47 -1.70", "O -0.83 0.50 -1.86", "O 0.74 -0.41 0.44", "O 0.92 -0.49 -3.69", "O -2.34 -2.36 4.26"], "next_state_found": {"method": "HSE06", "higher_by_eV": {"HSE06": 0.07}, "net_spin_μB": 0, "structure": "One W lies on a 6-fold site of In, with 6 O at 1.84 to 2.05 Å. One Sn lies on a 5-fold site of Ga, with 5 O at 1.95 to 2.12 Å. Those two atoms are 3.71 Å apart. Of the host's other atoms, these have drawn together: In–O from 3.38 to 2.42 Å."}}, {"method": "HSE06", "charge": 3, "stable_for_fermi_levels_eV": [1.83, 2.32], "net_spin_μB": 1, "structure": "One W lies 0.49 Å from a 6-fold site of In, with 7 O at 1.93 to 2.42 Å. One Sn lies on a 5-fold site of Ga, with 5 O at 1.96 to 2.15 Å. Those two atoms are 4.03 Å apart. Its largest moments, in μB, are 0.75 on W.", "energy_eV": {"HSE06": -7033.996}, "of_which_Kumagai_Oba_correction_eV": 1.42, "nearest_atoms": ["W 0.87 0.50 1.74", "Sn -0.87 -0.50 -1.74", "O 2.45 1.42 2.38", "O 0.80 0.46 -2.09", "O -0.84 1.35 2.22", "O -2.57 0.49 -1.93", "O -0.87 -2.47 -1.93", "O 0.75 -1.41 2.22", "O -0.79 -0.46 0.29", "O 0.79 2.09 0.45", "O 2.21 -0.37 0.45", "O -0.87 -0.50 -3.89", "O 0.85 0.49 3.90"], "next_state_found": {"method": "HSE06", "higher_by_eV": {"HSE06": 0.03}, "net_spin_μB": 1, "structure": "One W lies on a 6-fold site of In, with 6 O at 1.90 to 2.10 Å. One Sn lies on a 5-fold site of Ga, with 5 O at 1.95 to 2.11 Å. Those two atoms are 3.68 Å apart. Its largest moments, in μB, are 0.76 on W."}}, {"method": "HSE06", "charge": 2, "stable_for_fermi_levels_eV": [2.32, 2.98], "net_spin_μB": 2, "structure": "One Sn lies on a 5-fold site of Ga, with 5 O at 1.96 to 2.15 Å. One W lies 0.39 Å from a 6-fold site of In, with 7 O at 2.06 to 2.26 Å. Those two atoms are 3.90 Å apart. Its largest moments, in μB, are 1.52 on W.", "energy_eV": {"HSE06": -7031.675}, "of_which_Kumagai_Oba_correction_eV": 0.674, "nearest_atoms": ["Sn -0.83 -0.48 -1.70", "W 0.83 0.48 1.70", "O 0.84 0.48 -2.04", "O -2.53 0.50 -1.88", "O -0.84 -2.44 -1.88", "O -0.74 -0.43 0.34", "O -0.91 1.41 2.30", "O 0.76 -1.50 2.30", "O 2.53 1.46 2.37", "O 0.82 2.20 0.47", "O 2.31 -0.39 0.47", "O -0.84 -0.48 -3.85", "O 0.86 0.49 3.92"]}], "search": {"charges_tried": [0, 1, 2, 3, 4, 5], "r2SCAN_relaxations_in_the_small_cell": 338, "r2SCAN_relaxations_in_the_main_cell": 39, "HSE06_relaxations": 10}, "host_crystal": {"lattice": "relaxed in r²SCAN", "primitive_cell_Å": ["6.6339 0.0247 0.0277", "-1.6478 2.8541 0.0000", "1.6985 0.9806 8.6079"], "atoms_Å": ["Ga 1.6543 2.8578 0.0470", "In 1.6927 2.8800 5.5759", "Ga 0.0327 1.9216 2.4968", "O 1.6350 2.8467 2.2002", "O 0.0520 1.9327 0.3436", "O 6.6606 1.9428 4.4664", "O 5.0066 0.9878 6.7130", "Zn 1.6929 0.9774 8.5639", "In 5.0097 2.8923 5.5897", "Zn 3.3403 1.9285 2.5878", "O 5.0529 2.9173 2.3209", "O 3.2680 1.8868 0.2505", "O 3.3670 1.9440 4.5695", "O 1.6662 0.9620 6.5822"], "static_permittivity_in_r2SCAN_xx_yy_zz": [9.2, 9.1, 17.2], "supercells": {"small": {"atoms": 84, "nearest_image_Å": 9.9}, "main": {"atoms": 168, "nearest_image_Å": 13.2, "matrix": [[-2, -3, 1], [0, 3, -1], [-1, -3, -1]], "k_point": [0.147, 0.187, -0.292]}, "large": {"atoms": 336, "nearest_image_Å": 17.3}}}, "notes_on_the_results": {"notes_with_values_in_HSE06_unless_they_name_another_method": ["Sn_Ga–W_In(+4) is metastable: in r²SCAN the same atoms are 0.68 eV lower as another defect, which isn't counted and wasn't itself searched. There: One Sn lies on a 6-fold site of In, with 6 O at 2.05 to 2.30 Å. One W lies on a 5-fold site of Ga, with 5 O at 1.78 to 2.07 Å. Those two atoms are 3.70 Å apart.", "Sn_Ga–W_In(+4) fits a point charge poorly, so its correction may be off by 0.2 eV, by a rough estimate.", "Sn_Ga–W_In(+3) is metastable: in r²SCAN the same atoms are 0.55 eV lower as another defect, which isn't counted and wasn't itself searched. There: One Sn lies on a 6-fold site of In, with 6 O at 2.07 to 2.20 Å. One W lies on a 5-fold site of Ga, with 5 O at 1.84 to 2.09 Å. Those two atoms are 3.71 Å apart. Its largest moments, in μB, are 0.70 on W.", "Sn_Ga–W_In(+2) is metastable: in r²SCAN the same atoms are 0.12 eV lower as another defect, which isn't counted and wasn't itself searched. There: One Sn lies on a 6-fold site of In, with 6 O at 2.07 to 2.13 Å. One W lies on a 5-fold site of Ga, with 5 O at 1.88 to 2.13 Å. Those two atoms are 3.68 Å apart. Its largest moments, in μB, are 1.38 on W and 0.10 on O.", "W_In(+3) fits a point charge poorly, so its correction may be off by 0.2 eV, by a rough estimate."]}, "run_times": ["search of many r²SCAN relaxations, four at a time, in the small cell, 11 runs (84 atoms): 1,062 to 4,199 s each on 16 vCPUs (AMD EPYC).", "r²SCAN relaxation, in the main cell, 40 runs: 86 to 745 s each on 8 vCPUs (AMD EPYC).", "HSE06 band edges, in the primitive cell (14 atoms): 20 s on 32 vCPUs (AMD EPYC).", "r²SCAN band edges, in the primitive cell, 2 runs (14 atoms): 8 to 75 s each on 32 vCPUs (AMD EPYC).", "HSE06 relaxation, in the main cell, 11 runs: 7 to 24 s each on one H100.", "r²SCAN relaxation, in the large cell: 64 s on 32 vCPUs (AMD EPYC).", "r²SCAN relaxation, in the large cell, 3 runs: 8 to 11 s each on one H100.", "PBE0 relaxation, in the main cell, 4 runs: 7 to 12 s each on one H100.", "PBE0 band edges, in the primitive cell (14 atoms): 19 s on 32 vCPUs (AMD EPYC)."]}